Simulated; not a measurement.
{"step": "CHCHCHCHCHCH* + O* → CHCHCHCCHCH* + OH*", "face": "Rh(100)", "about": "Part of a network of reactions for the thermal atomic layer deposition of Rh on itself. The slab was cut from the crystal at rev-vdW-DF2's lattice (a = 3.811 Å), and is 7.6 Å thick, with its lowest 60% of atoms held. In rev-vdW-DF2 its surface energy is 14% above that of the lowest face that was tried, (111). In rev-vdW-DF2's tests of this slab with Cl, CO and an adatom, a finer k-mesh than the energies' moved an energy of adsorption by up to 0.01 eV (0.6%), a wider cell (where the site was the same) by 0.007 eV (0.4%), and more held layers by 0.02 eV (1.1%), where the percentages are of those energies' mean size.", "method": "Plane-wave PAW DFT in our DFT code. rev-vdW-DF2 made the structures and vibrations, from starts that learned potentials proposed, and r²SCAN+rVV10, optB88-vdW and RPBE are single points on those structures. optB88-vdW is close kin to rev-vdW-DF2, so their agreement shows little, and RPBE has no dispersion, so it binds large fragments too weakly. A star marks what is adsorbed. Each fragment is alone in its cell on a clean face, where a film that grows is crowded and rough. Energies are electronic, with no zero-point energy unless they say so. The slab is Rh80, with its lowest 48 atoms held, in a cell of 1.16 nm² by 22.5 Å, with a dipole correction. Its k-mesh is 2×2 shifted for structures and 3×3 for energies, which are extrapolated from a Gaussian smearing of 0.2 eV. Each energy had a search for lower electronic states. rev-vdW-DF2's also tested for a magnet, and the other methods have spin only where it found one. Wavenumbers are with the slab held still, so by the reduced mass the stretch of a bond to one of its atoms is too low, by up to about half where that atom is much the lighter. Reactants and products are each at their lowest found, and apart, from runs that aren't among those timed here. Atoms count as bonded within 1.22 times the sum of their covalent radii plus 0.1 Å, and hollows of different stacking aren't told apart.", "search": "The learned potential PET-MAD began 18 scans and 40 guesses with the bonds half made, and refined the lowest, which it also tried at 24 other places. Another learned potential climbed from 32 copies of the lowest tops. DFT tried 4 of the lowest paths, and a lower one may exist. Moves between sites and conformers are taken to be faster than the step. One calculator jumped between all these structures, which is the likely cause of any warning on its trajectory's energy.", "known_errors": ["Against 15 barriers of small molecules on Ru, Rh, Ir and NiAl, derived from measurements (three are those of functionals that match molecular beams, one of them RPBE), the mean absolute error was 0.41 eV (46% of the mean size) in rev-vdW-DF2, 0.50 (55%) in r²SCAN+rVV10, 0.35 (39%) in optB88-vdW and 0.16 (18%) in RPBE. On average rev-vdW-DF2 put the 7 from the gas 0.56 eV (77%) too low, the 5 splittings on the surface 0.29 eV (31%) too low and the 3 recombinations 0.28 eV (22%) too high. In rev-vdW-DF2, 29 differences between them of over 0.2 eV (0.87 on average) were 58% off, and 86% had the right sign. So rev-vdW-DF2 missed our pass mark (0.2 eV and 25%, with differences under 50% off and 85% right in sign). RPBE met it. Trends between faces are barely tested. No measured case had a halogen, a precursor or a large ligand, or was on Mo or a silicide.", "A random 162 steps were searched again on PET-MAD alone, about three times as hard and from another seed. In rev-vdW-DF2 its top was over 0.1 eV lower (about 14% of a typical barrier) in 24, and that much higher in 11. Only 10 of the lower ones were converged saddles that lead to the products, and those were at most 0.5 eV lower.", "As a test of the program alone, VASP made r²SCAN+rVV10 single points on the same structures for 1099 steps of smaller fragments without spin. Its barriers differed from our DFT code's by a mean 0.004 eV (0.6% of their mean size), and by at most 0.03."], "outcome": "The top is a saddle that was converged on DFT's forces, with a negative curvature along its mode. DFT relaxations from its two sides gave the structures before and after it. Those could stop at 0.05 eV/Å, so either may be a shelf and no true minimum.", "top_above_the_reactants_eV": {"rev-vdW-DF2": 1.57, "r²SCAN+rVV10": 1.69, "optB88-vdW": 1.67, "RPBE": 1.66, "range": "0.12 eV, 7% of their mean size (0.12 eV without RPBE)"}, "reaction_energy_eV": {"rev-vdW-DF2": -0.06, "r²SCAN+rVV10": -0.09, "optB88-vdW": -0.03, "RPBE": -0.14, "range": "0.11 eV, of values near zero (0.06 eV without RPBE)", "signs": "too near zero to tell"}, "rates": {"about": "By transition-state theory, at kT/h over the highest in free energy of the top and the two sides, with no tunnelling, diffusion or count of equivalent paths. Where two fragments meet, a constant is per site, and is to be multiplied by both coverages. The adsorbate's atoms vibrate harmonically on a rigid slab, with imaginary modes and those under 50 cm⁻¹ raised to that, which understates the entropy of what is loosely bound.", "°C": [200, 300, 400], "forward": {"rev-vdW-DF2_zero_point_change_to_the_top_eV": -0.16, "rev-vdW-DF2_prefactor_over_the_top_at_300_°C_per_s": "2.0e+12", "log10_rate_constant_per_s": {"rev-vdW-DF2": [-2.7, -0.1, 1.8], "r²SCAN+rVV10": [-4.0, -1.2, 0.9], "optB88-vdW": [-3.8, -0.9, 1.1], "RPBE": [-3.7, -0.9, 1.1], "range": [1.3, 1.1, 0.9], "range_without_RPBE": [1.3, 1.1, 0.9]}}, "backward": {"rev-vdW-DF2_zero_point_change_to_the_top_eV": -0.17, "rev-vdW-DF2_prefactor_over_the_top_at_300_°C_per_s": "1.6e+12", "log10_rate_constant_per_s": {"rev-vdW-DF2": [-3.3, -0.6, 1.3], "r²SCAN+rVV10": [-5.0, -2.0, 0.2], "optB88-vdW": [-4.1, -1.3, 0.8], "RPBE": [-5.2, -2.2, 0.0], "range": [1.9, 1.6, 1.3], "range_without_RPBE": [1.7, 1.4, 1.1]}}}, "in_rev-vdW-DF2": {"apart": {"CHCHCHCHCHCH*": "C to 2 Rh (×2); C to 1 Rh (×4)", "O*": "O to 4 Rh", "CHCHCHCCHCH*": "C to 2 Rh (×3); C to 1 Rh (×3)", "OH*": "O to 2 Rh"}, "along_the_path": {"before": {"eV_against_the_top_on_the_structures_mesh": -1.15, "parting_C5–H6_Å": 1.1, "forming_H6–O13_Å": 3.61, "bonded": "C to 2 Rh (×2); C to 1 Rh (×4); O to 4 Rh"}, "top": {"eV_against_the_top_on_the_structures_mesh": 0.0, "parting_C5–H6_Å": 1.38, "forming_H6–O13_Å": 1.24, "bonded": "C to 2 Rh (×3); C to 1 Rh (×3); O to 2 Rh"}, "after": {"eV_against_the_top_on_the_structures_mesh": -0.57, "parting_C5–H6_Å": 2.59, "forming_H6–O13_Å": 0.98, "bonded": "C to 2 Rh (×4); C to 1 Rh (×2); O to 2 Rh"}}, "at_the_top": {"bonds_to_the_slab_Å": {"C1–Rh(s)": [2.04, 2.05], "C3–Rh(s)": [2.29], "C5–Rh(s)": [2.18, 2.23], "C7–Rh(s)": [2.06], "C9–Rh(s)": [2.19], "C11–Rh(s)": [2.04, 2.05], "O13–Rh(s)": [1.94, 2.04]}, "own_bonds_Å": {"C1–C3": 1.45, "C3–C5": 1.45, "C5–H6": 1.38, "C5–C7": 1.45, "C7–C9": 1.5, "C9–C11": 1.47, "H6–O13": 1.24}, "bader_charge_e": -1.14, "bader_charges_e": {"C1": -0.24, "C3": -0.08, "C5": -0.32, "C7": -0.07, "C9": -0.06, "C11": -0.23, "O13": -0.83}, "work_function_eV": {"clean": 5.37, "with_it": 4.78}, "d_band_centre_of_the_bonded_atoms_when_clean_eV": -1.69, "largest_move_of_a_slab_atom_Å": 0.26, "wavenumbers_cm-1": "1435i 171 207 267 314 339 363 376 405 412 421 461 513 525 537 549 621 651 699 760 835 870 944 961 1008 1065 1097 1107 1115 1195 1218 1265 1297 1374 2919 2935 2955 2982 3000", "structure_Å": "C1 0.00 0.00 1.59; H2 -0.81 -0.06 2.34; C3 1.28 -0.57 1.97; H4 1.27 -1.35 2.75; C5 2.54 0.13 1.74; H6 3.86 -0.25 1.80; C7 2.69 1.54 2.00; H8 1.88 2.04 2.55; C9 3.99 2.30 1.94; H10 4.72 2.07 2.74; C11 3.83 3.71 1.58; H12 3.95 4.48 2.36; O13 5.07 -0.13 1.54; Rh(s) -0.28 -1.33 0.05; Rh(s) -0.27 1.37 0.10; Rh(s) 2.43 -1.33 0.13; Rh(s) 2.39 1.48 -0.04; Rh(s) 5.09 1.45 0.25; Rh(s) 2.47 4.11 0.09; Rh(s) 5.14 4.10 0.06; Rh(s) 5.16 -1.38 0.05"}}, "run_times": ["a search for a fragment's poses with the learned potential PET-MAD (92 atoms): 902 s on 16 vCPUs (AMD EPYC).", "a search for a step's saddles with the learned potential PET-MAD (93 atoms): 2,127 s on 16 vCPUs (Intel Xeon).", "rev-vdW-DF2 search for a saddle and its ends in our DFT code, with the learned potential PET-MAD choosing the steps, 2 runs (93 atoms): 1,194 to 1,351 s each on 16 vCPUs (Intel Xeon).", "rev-vdW-DF2 relaxation of a slab in our DFT code (80 atoms): 67 s on 16 vCPUs (Intel Xeon).", "rev-vdW-DF2 single point on a slab in our DFT code, with a search for lower electronic states, 3 runs (80 to 93 atoms): 26 to 531 s each on 16 vCPUs (AMD EPYC).", "r²SCAN+rVV10 single point on a slab in our DFT code, with a search for lower electronic states, 2 runs (80 to 93 atoms): 168 to 309 s each on 16 vCPUs (AMD EPYC, Intel Xeon).", "optB88-vdW single point on a slab in our DFT code, with a search for lower electronic states, 2 runs (80 to 93 atoms): 65 to 98 s each on 16 vCPUs (AMD EPYC, Intel Xeon).", "RPBE single point on a slab in our DFT code, with a search for lower electronic states, 2 runs (80 to 93 atoms): 41 to 54 s each on 16 vCPUs (AMD EPYC, Intel Xeon).", "searches for saddles and their ends with a learned potential, and not DFT (93 atoms): 15 s on one shared H100.", "rev-vdW-DF2 force constants of an adsorbate by finite differences in our DFT code, 3 runs (93 atoms): 629 to 874 s each on 16 vCPUs (AMD EPYC, Intel Xeon)."]}